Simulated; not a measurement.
{"material": "amorphous B₄₈Si₃₃N₁₉ at 2.093 g/cm³", "family": "covalent amorphous films", "design": {"base": "B", "second": "Si", "second_percent": 33, "third": "N", "third_percent": 19, "fourth": null, "fourth_percent": 0, "packing": 80}, "nominal_atomic_percent": {"B": 48.0, "N": 19.0, "Si": 33.0}, "method": "One cell of this glass, which learned potentials quenched from the melt and DFT then relaxed. One cell's values scatter about the glass's. Springs hindered gas molecules from forming while it was hot, and where there is Si they also hinder any O from bonding to C or H. The density is an input. So fast a quench leaves far more dangling bonds than a real film has, and the composition may really crystallise or unmix. VASP then calculated the cells in r²SCAN+rVV10 at one k-point, without spin. A cell counts as relaxed if no force is over 0.15 eV/Å. A learned potential proposes how the ions follow a strain or a field, and directions in which it slides are pinned. That can leave one cell's modulus a fifth too high. The moduli are Voigt's averages, an upper bound. Neighbours are counted within 0.4 Å of the sum of their covalent radii but not across four-membered rings, and their means are over the atoms other than hydrogen. The mean bond length averages each kind of bond's median, and leaves out bonds to hydrogen. The formation energy is from the elements' crystals and molecules, whose runs had their own cutoff and k-meshes, with no correction. The electrons' responses are plain r²SCAN's. The spectrum is of independent electrons on a finer mesh, with the empty bands raised by HSE06's shift. The index is at 633 nm, from ε∞ in a finite field, with that spectrum's dispersion. A defect's absorption can pull a cell's index below √ε∞.", "check_against_measurements": {"summary": "Against measurements on deposited films, at their measured densities, this method's mean error, and its root-mean-square error in a change, were: Young's modulus 15% high and 31% (9 cases, and 4 with no value); index 31% high and 76% (10 cases, and 7 with no value); dielectric constant κ 4% low and 23% (13 cases, and 1 with no value). Over amorphous materials of all sorts, they were 1% high and 2% for 50 bond lengths, and 1% high and 13% for 53 coordination numbers. The index did no better than predicting no change. No formation energy or thermal conductivity was compared.", "properties": {"Young's modulus": {"bar": "missed, with an error in a change of 31%, against a bar of 22% and 143% for predicting no change", "least_change_taken_as_resolved": "37%"}, "dielectric constant κ": {"bar": "missed, with an error in a change of 23%, against a bar of 15% and 40% for predicting no change", "least_change_taken_as_resolved": "27%"}, "mean bond length": {"bar": "missed, with an error in a change of 2.7% among films, against a bar of 2% and 22% for predicting no change", "least_change_taken_as_resolved": "4%"}, "mean coordination number": {"bar": "missed, with an error in a change of 13% (15% among films), against a bar of 10% and 69% for predicting no change", "least_change_taken_as_resolved": "17%"}}, "failed": {"refractive index": "an error in a change of 76%, against a bar of 3.5% and 18% for predicting no change"}}, "caution": "Some of these results are doubtful; see the notes after them.", "atoms_in_the_cell": {"B": 47, "N": 19, "Si": 32}, "density_g_per_cm3": 2.093, "youngs_modulus_gpa": 141.446, "mean_coordination": 4.122, "mean_bond_length_angstrom": 1.892, "formation_energy_ev_per_atom": -0.097, "pressure_gpa": -2.89, "bulk_modulus_gpa": 92.67, "shear_modulus_gpa": 56.778, "failures": [], "structure_from_the_learned_potential": {"cubic_cell_side_angstrom": 10.99, "positions_angstrom": {"B": [[4.63, 2.331, 7.847], [6.059, 3.207, 8.302], [6.006, 8.659, 7.906], [6.953, 10.904, 9.736], [7.325, 3.104, 9.515], [2.057, 1.755, 1.349], [10.976, 3.981, 7.512], [7.935, 1.67, 2.767], [7.811, 0.198, 8.188], [1.384, 3.047, 7.578], [3.3, 6.857, 6.579], [4.37, 1.392, 6.385], [9.022, 8.41, 7.699], [2.895, 1.231, 5.472], [8.563, 6.048, 3.185], [5.73, 2.383, 2.358], [0.823, 3.432, 2.652], [4.908, 4.619, 3.031], [6.706, 7.78, 9.387], [7.628, 8.37, 2.833], [5.099, 0.105, 1.265], [0.021, 2.586, 6.565], [1.411, 1.777, 6.323], [7.092, 3.983, 3.609], [9.477, 9.095, 9.282], [9.372, 3.738, 2.744], [8.753, 10.696, 9.565], [8.317, 4.453, 9.332], [10.961, 5.532, 3.628], [8.992, 10.401, 2.975], [4.805, 0.403, 7.681], [6.154, 10.487, 8.211], [6.629, 4.647, 9.028], [0.565, 10.373, 3.122], [7.468, 7.569, 7.788], [8.507, 7.65, 9.214], [9.233, 10.171, 7.9], [2.254, 10.905, 3.518], [2.384, 5.011, 3.739], [5.98, 9.362, 9.573], [1.889, 0.225, 6.76], [9.44, 4.694, 7.821], [1.366, 1.395, 8.051], [1.842, 8.705, 4.131], [9.575, 3.115, 7.126], [1.047, 0.534, 9.491], [3.526, 10.746, 6.805]], "N": [[0.548, 9.0, 3.578], [4.628, 3.272, 2.688], [8.837, 8.991, 3.322], [0.782, 2.283, 1.758], [7.48, 6.922, 2.78], [5.662, 1.438, 1.264], [2.878, 9.663, 3.881], [9.137, 2.352, 2.352], [2.924, 1.143, 3.962], [9.881, 6.493, 3.594], [3.839, 5.462, 3.779], [1.292, 5.837, 4.188], [8.301, 4.612, 3.129], [2.096, 3.762, 3.17], [6.877, 2.584, 3.155], [7.786, 0.204, 2.815], [10.32, 10.973, 2.728], [3.966, 10.659, 0.468], [10.702, 4.263, 2.938]], "Si": [[3.133, 2.436, 2.843], [3.169, 3.209, 6.654], [0.264, 10.087, 7.256], [3.795, 5.071, 10.102], [0.225, 5.969, 8.044], [6.359, 10.016, 2.606], [2.61, 6.348, 8.425], [4.157, 5.29, 5.658], [10.124, 8.137, 4.087], [7.583, 5.546, 7.373], [10.35, 1.346, 1.668], [10.639, 7.903, 6.495], [4.55, 9.134, 4.194], [4.372, 8.664, 6.603], [6.105, 6.117, 1.941], [10.289, 0.671, 10.408], [7.791, 9.115, 10.722], [4.149, 2.539, 9.809], [2.704, 0.813, 10.745], [2.313, 8.158, 9.901], [1.763, 7.144, 5.354], [4.195, 7.104, 2.855], [9.528, 5.955, 9.679], [6.387, 4.579, 5.491], [3.435, 6.973, 0.62], [7.507, 9.597, 6.702], [6.097, 2.406, 6.278], [0.458, 9.475, 9.593], [6.254, 1.713, 10.552], [7.94, 2.106, 7.728], [5.969, 6.108, 10.363], [4.272, 9.167, 10.586]]}}, "structure_relaxed_by_dft": {"cubic_cell_side_angstrom": 10.99, "positions_angstrom": {"B": [[4.653, 2.365, 7.814], [6.107, 3.208, 8.249], [6.008, 8.699, 7.874], [7.003, 10.923, 9.732], [7.28, 3.129, 9.51], [2.062, 1.761, 1.389], [10.893, 3.959, 7.506], [7.916, 1.649, 2.742], [7.819, 0.202, 8.185], [1.385, 3.097, 7.611], [3.294, 6.853, 6.547], [4.385, 1.445, 6.381], [9.033, 8.411, 7.702], [2.879, 1.216, 5.525], [8.549, 6.027, 3.155], [5.708, 2.36, 2.374], [0.808, 3.4, 2.69], [4.889, 4.609, 3.01], [6.723, 7.803, 9.348], [7.577, 8.366, 2.852], [5.095, 0.063, 1.273], [10.983, 2.586, 6.619], [1.411, 1.769, 6.398], [7.072, 3.976, 3.546], [9.502, 9.103, 9.267], [9.358, 3.714, 2.708], [8.784, 10.716, 9.544], [8.261, 4.495, 9.475], [10.934, 5.512, 3.613], [8.963, 10.388, 3.012], [4.764, 0.471, 7.743], [6.135, 10.533, 8.248], [6.597, 4.68, 8.934], [0.538, 10.356, 3.179], [7.482, 7.597, 7.768], [8.528, 7.645, 9.207], [9.252, 10.176, 7.883], [2.216, 10.873, 3.573], [2.352, 5.01, 3.721], [6.003, 9.368, 9.556], [1.911, 0.233, 6.869], [9.361, 4.732, 7.834], [1.412, 1.486, 8.133], [1.816, 8.674, 4.134], [9.549, 3.071, 7.199], [1.135, 0.568, 9.512], [3.574, 10.744, 6.789]], "N": [[0.523, 8.964, 3.573], [4.613, 3.245, 2.723], [8.797, 8.977, 3.366], [0.782, 2.242, 1.792], [7.462, 6.908, 2.757], [5.63, 1.419, 1.271], [2.864, 9.627, 3.866], [9.121, 2.327, 2.315], [2.899, 1.109, 4.027], [9.853, 6.472, 3.593], [3.81, 5.468, 3.751], [1.265, 5.833, 4.177], [8.281, 4.598, 3.068], [2.079, 3.732, 3.224], [6.863, 2.565, 3.152], [7.757, 0.186, 2.805], [10.297, 10.97, 2.797], [3.957, 10.652, 0.445], [10.688, 4.242, 2.927]], "Si": [[3.115, 2.402, 2.906], [3.172, 3.224, 6.594], [0.29, 10.034, 7.287], [3.878, 4.999, 9.963], [0.201, 5.913, 8.144], [6.329, 10.001, 2.613], [2.606, 6.329, 8.353], [4.149, 5.312, 5.623], [10.093, 8.111, 4.1], [7.596, 5.615, 7.248], [10.342, 1.301, 1.678], [10.66, 7.89, 6.473], [4.553, 9.128, 4.179], [4.352, 8.69, 6.565], [6.096, 6.088, 1.938], [10.349, 0.627, 10.426], [7.843, 9.111, 10.759], [4.157, 2.525, 9.799], [2.711, 0.849, 10.769], [2.346, 8.116, 9.859], [1.724, 7.114, 5.361], [4.207, 7.1, 2.816], [9.517, 5.948, 9.819], [6.383, 4.64, 5.415], [3.521, 6.88, 0.56], [7.531, 9.635, 6.599], [6.136, 2.466, 6.202], [0.483, 9.477, 9.63], [6.239, 1.696, 10.576], [7.919, 2.103, 7.701], [6.009, 6.169, 10.391], [4.253, 9.215, 10.483]]}}, "notes_on_the_results": {"known_limit": "A later test found that the cells of amorphous B₄₈Si₃₃N₁₉ at 2.093 g/cm³ (a packing of 80) have partly unmixed. On average, N is 37% of the atoms in a cell's richer half and 1% in the other, where a random mix would give about 25% and 12%. The means over the cells may therefore depend on their size, and needn't be a uniform film's. "}, "run_times": ["melt and quenches on learned NEPs in LAMMPS, and an anneal on PET-MAD-S 1.6, 6 runs (98 to 102 atoms): 4,216 to 4,608 s each on 4 vCPUs (AMD EPYC).", "r²SCAN+rVV10 relaxation in VASP, 5 runs (98 to 102 atoms): 509 to 780 s each on 16 vCPUs (AMD EPYC).", "r²SCAN response to a field in VASP, 3 runs (98 to 102 atoms): 1,929 to 2,361 s each on 16 vCPUs (AMD EPYC).", "r²SCAN+rVV10 force constants in VASP, 3 runs (98 to 102 atoms): 401 to 618 s each on 16 vCPUs (AMD EPYC, Intel Xeon).", "r²SCAN+rVV10 elastic constants in VASP, 5 runs (98 to 102 atoms): 757 to 1,281 s each on 16 vCPUs (AMD EPYC, Intel Xeon).", "HSE06 levels in VASP, 3 runs (98 to 102 atoms): 76 to 135 s each on 16 vCPUs (AMD EPYC, Intel Xeon).", "r²SCAN optical spectrum in VASP, 3 runs (98 to 102 atoms): 235 to 591 s each on 16 vCPUs (AMD EPYC, Intel Xeon).", "r²SCAN response to a field in VASP (again, by damped steps, as the Born charges had missed their sum rule) (102 atoms): 4,652 s on 16 vCPUs (Intel Xeon).", "r²SCAN response to a field in VASP (again, by damped steps, as the Born charges had missed their sum rule), with no result: 12,894 s on 16 vCPUs (AMD EPYC)."]}